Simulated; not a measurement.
{"formula": "Ti5Mn4Pt", "space_group": "P4/mmm", "property": "orbital make-up of the electronic states", "method": {"name": "r²SCAN, with Löwdin's projections of the states", "program": "our DFT code", "known_error": "In our tests on 61 crystals, our DFT code and VASP agreed within 0.05 eV on a centre and 1 point on a share nine times in ten, but another choice of orbitals often changes a share by 10 to 60% of itself, and typically moves a centre by 0.1 eV, or by 0.3 for an early metal's d and 0.7 for a metal's p."}, "notes": ["Our DFT code projects the states on free atoms' orbitals, made orthogonal by Löwdin's method, and our own script averages over energy, so counts and shares are approximate.", "A shell's centre is the mean energy of the middle 80% of its filled states, over all its element's atoms, and its marks are the means around their 10% and 90% points. Its count includes its share of the bonds, so a formally empty shell has one too.", "Energies are from the Fermi level, and states are counted down to −12 eV, or −17 for Ti 3d. A shell may have gaps between its marks, so its centre is a mean and needn't be a level. Weight in a distant band can pull a mark far out, and the centre too.", "Densities of states are of both spins, and are converged to about 5%, except beside narrow peaks and in dips. Those at the Fermi level are averaged over about 0.1 eV, so beside a steep edge they take in its tail.", "The rest of the states lies in shells that aren't named, such as most elements' outer s, or in no orbital, as between the atoms. Most metals' empty p shells aren't projected on, so their neighbours' counts and shares take in part of that weight.", "These states are calculated without spin–orbit coupling, which would split Pt 5d.", "The remaining notes are on the crystal's structure and ground state.", "r²SCAN can give a metal moments that are too large, or that the real one lacks, and can choose the wrong order."], "caution": "The crystal's structure or ground state is in some doubt; see the notes after the results.", "values": {"filled_shells": {"Ti 3d": {"electrons_per_atom": 2.9, "centre_eV": -1.91, "lower_mark_eV": -4.0, "upper_mark_eV": -0.5}, "Mn 3d": {"electrons_per_atom": 6.0, "centre_eV": -1.72, "lower_mark_eV": -3.0, "upper_mark_eV": -0.6}, "Pt 5d": {"electrons_per_atom": 8.9, "centre_eV": -4.46, "lower_mark_eV": -5.7, "upper_mark_eV": -2.3}}, "states_at_the_fermi_level_per_eV_per_atom": 0.48, "mean_states_per_eV_per_atom_in_ranges_from_the_fermi_level": {"−1.5 to 0 eV": 1.26, "−0.3 to 0 eV": 0.73, "0 to 0.3 eV": 0.45, "0 to 1.5 eV": 0.82}, "shares_at_the_fermi_level_percent": {"Mn 3d": 41, "Ti 3d": 37, "Pt 5d": 3, "the rest": 19}, "states_at_the_fermi_level_per_eV_per_atom_of_its_element": {"Ti 3d": 0.36, "Mn 3d": 0.49, "Pt 5d": 0.17}}, "structure": {"cell": {"a": 3.027, "c": 15.166}, "sites": [["Ti", "1a", 0, 0, 0], ["Ti", "2g", 0, 0, 0.202], ["Ti", "2g", 0, 0, 0.3891], ["Mn", "2h", 0.5, 0.5, 0.0986], ["Mn", "2h", 0.5, 0.5, 0.3002], ["Pt", "1d", 0.5, 0.5, 0.5]], "relaxed_in": "r²SCAN", "starting_structure": "a calculated one from the Alexandria database"}, "ground_state": {"method": "r²SCAN", "program": "our DFT code", "energy_above_hull_meV_per_atom": 31, "magnetic_order": "antiferromagnetic", "kind_of_order_is_decided_in_this_method": false}, "notes_on_the_results": {"notes": ["Within 1.5 eV of the Fermi level the density of states, per eV and atom and averaged over about 0.1 eV, is highest (1.81) at −1.40 eV. Within 1.5 eV of the Fermi level it is lowest (0.43) at +0.15 eV.", "The remaining notes are on the crystal's structure and ground state.", "The magnetic order is undecided, since the lowest states are too close to rank with confidence."]}, "run_times": {"this_property": ["Our DFT code, r²SCAN single point with density of states (20 atoms, 432 k-points, 1,452-point k-mesh for the density of states, spin-polarised): 1.7 min on 16 vCPUs (AMD EPYC)."]}}